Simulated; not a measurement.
{"what": "The passage of one Li atom through monolayer 1H-MoS₂ with O in place of one S of the upper face.", "series": ["Metals through monolayer 1H-MoS₂ with O in place of one S of the upper face (the metal changes)", "Li through openings in monolayer 1H-MoS₂ (the opening changes)", "Li through sheets with O in place of one chalcogen of the upper face (the sheet changes)"], "method": "Plane-wave PAW DFT in our DFT code, with a smooth cutoff about 540 eV, Gaussian smearing of 0.01 eV, a dipole correction and a search for lower electronic states at each minimum and top. Structures, and every value that names no other method, are from r²SCAN+rVV10 on Γ alone, at its own lattice constant. The values of HSE06+rVV10, rev-vdW-DF2, RPBE are single points at those structures, and not their own minima or saddles. HSE06's rVV10 has our DFT code's own fitted damping. RPBE has no dispersion. Each value under energies includes the change that r²SCAN+rVV10 gave on a Γ-centred 3×3 k-mesh. The periodic cell is neutral, with one guest, and the sheet free-standing, with no substrate, metal film or field. Energies are static, with no zero-point or thermal terms, and with collinear spin and no spin–orbit coupling.", "search": "The learned potential PET-MAD-S 1.6 proposed the structures: it dropped the atom on up to ten spots of each face (or of one, where they're alike) and put it at 16 random places in the sheet, all within 2.4 Å of the defect's middle, and relaxed 13 ways through, of which 1 had its minima relaxed in DFT. The minima and tops given here were then relaxed in r²SCAN+rVV10, with every atom free and the cell fixed, the tops by a climbing elastic band. The atom was also dropped into the widest channel in r²SCAN+rVV10 itself. The path is the lowest over all those hops, which may be joined through copies by symmetry. Hops that looked far lower than the highest weren't climbed. No path was tried on which the atom stays behind in place of one of the sheet's, so a lower route may exist. The landings and the path were chosen on the coarser k-mesh. In choosing the deepest minimum, one more within 0.15 eV of the lowest was also compared on the finer one.", "lab_check": "The barriers are unchecked, as we found no measured one for a metal's passage through a known opening. Against related measurements, mostly on supported sheets or bulk crystals, r²SCAN+rVV10 missed two of our marks. Taking a top under the free atom's energy plus 0.3 eV as passable, it gave 4 of 5 reported outcomes (3 of them inferred with DFT's help), but not the only one that was blocked, Au at bilayer silica. For K on graphene it gave a binding 46% (0.46 eV) stronger, and a height just over 7% lower, than those on graphite, against marks of 25% and 7%. It met our marks on 6 bond lengths in graphene's holes (1.2% off on average; 4 are EXAFS fits of N-doped carbon powders) and on adatoms' sites and magnetism (5 of 6 right, but not Co's site).", "known_errors": "The search can miss a lower path or minimum. A second one, with other random starts and twice the effort, moved 5 of 58 random cases' barriers by over 0.1 eV: one down by 0.4 eV (53%), and four up by 8 to 14%. Another learned potential led DFT to a barrier over 0.1 eV lower in 2 of 27 (by 4 to 5%), and to such a deeper minimum in 1 of 28 (by 7% of its binding). Cells about twice as large moved 10 barriers by 0.05 eV on average (1.5% of their mean, but 45% of the smallest), and their binding energies by up to 7%, though the cases that depend most on the k-mesh weren't among them. In 4 cases VASP, on the same structures, differed by up to 0.02 eV in the barrier (at most 8%) and up to 0.13 eV in the binding energy (29% of that one).", "definitions": "A minimum counts if the guest has pulled none of the sheet's atoms from its place and lies within 3.2 Å of the defect's axis, or else only where no other was found. A landing is the lowest such one that an atom dropped from that side relaxed into, which can lie within the sheet, or at which the proposed paths stopped at over 2.1 Å from the middle on that side, if the way from there has the same top. A barrier is the path's top over that landing, so it leaves out the energy to get away again afterwards. The binding energy is the free atom's and the empty sheet's, less that of the deepest minimum that counts, which needn't lie on the path. A height is over the sheet's middle plane, as that lies about the atom. The solid metal is bcc Li.", "empty_sheet": {"cell": "Mo27S53O1", "unstrained_lattice_constant_A": 3.172, "faces_are_alike": false, "widest_straight_channel_radius_to_the_nuclei_A": 1.78, "cell_moment_muB": {"r²SCAN+rVV10": 0.0, "HSE06+rVV10": 0.0, "rev-vdW-DF2": 0.0, "RPBE": 0.0}, "highest_filled_and_lowest_empty_level_from_the_upper_vacuum_eV": {"r²SCAN+rVV10": [-6.13, -4.46], "HSE06+rVV10": [-6.46, -4.34]}, "about": "This is the lowest form that was found from starts near the plain cut. One whose atoms have hopped to other sites could be lower.", "largest_move_as_the_opening_relaxed_A": 0.18}, "free_atom_moment_muB": {"r²SCAN+rVV10": 1.0, "HSE06+rVV10": 1.0, "rev-vdW-DF2": 1.0, "RPBE": 1.0}, "energies": {"barrier_from_above_eV": {"r²SCAN+rVV10": 4.99, "HSE06+rVV10": 4.69, "rev-vdW-DF2": 5.12, "RPBE": 4.99}, "barrier_from_below_eV": {"r²SCAN+rVV10": 4.57, "HSE06+rVV10": 4.26, "rev-vdW-DF2": 4.71, "RPBE": 4.63}, "binding_energy_eV": {"r²SCAN+rVV10": 2.34, "HSE06+rVV10": 2.37, "rev-vdW-DF2": 2.15, "RPBE": 1.79}, "top_over_the_free_atom_eV": {"r²SCAN+rVV10": 2.65, "HSE06+rVV10": 2.32, "rev-vdW-DF2": 2.97, "RPBE": 3.2}, "deepest_minimum_over_the_solid_metal_eV": {"r²SCAN+rVV10": -0.72}, "top_over_the_solid_metal_eV": {"r²SCAN+rVV10": 4.27}, "deepest_minimum_over_an_adatom_on_the_perfect_sheet_eV": {"r²SCAN+rVV10": -0.44, "HSE06+rVV10": -0.44, "rev-vdW-DF2": -0.43, "RPBE": -0.39}, "top_over_an_adatom_on_the_perfect_sheet_eV": {"r²SCAN+rVV10": 4.55, "HSE06+rVV10": 4.24, "rev-vdW-DF2": 4.69, "RPBE": 4.61}}, "agreement": {"barrier_from_above": "The 4 functionals span 0.43 eV (9% of r²SCAN+rVV10's value), and agree on the sign.", "binding_energy": "The 4 functionals span 0.58 eV (25% of r²SCAN+rVV10's value), and agree on the sign.", "top_over_the_free_atom": "The 4 functionals span 0.88 eV (33% of r²SCAN+rVV10's value), and agree on the sign."}, "rates": {"about": "log₁₀ of the passages a second of an atom at the upper landing, by Arrhenius's law with an assumed, and not calculated, attempt frequency of 10¹³ per second. It leaves out getting away on the far side, and the atom's leaving by easier ways.", "at_100_C": {"r²SCAN+rVV10": -54.4, "HSE06+rVV10": -50.3, "rev-vdW-DF2": -56.2, "RPBE": -54.4, "spread_in_decades": 5.8}, "at_400_C": {"r²SCAN+rVV10": -24.4, "HSE06+rVV10": -22.1, "rev-vdW-DF2": -25.3, "RPBE": -24.4, "spread_in_decades": 3.2}}, "landing_from_above": {"height_A": 2.66, "nearest_neighbours_A": {"O": [1.85], "Mo": [2.81]}, "guest_hirshfeld_moment_muB": 0.0, "guest_bader_charge_e": 0.92, "largest_move_of_a_sheet_atom_A": 0.03, "cell_moment_muB": {"r²SCAN+rVV10": 1.0, "HSE06+rVV10": 1.0, "rev-vdW-DF2": 1.0, "RPBE": 1.0}, "about_the_moments": "On the finer k-mesh r²SCAN+rVV10 gives the cell 0.56 μB, so these moments, and the splitting of any levels, come partly from the coarser one.", "highest_filled_and_lowest_empty_level_from_the_upper_vacuum_eV": {"r²SCAN+rVV10": [-4.15, -4.07], "HSE06+rVV10": [-4.26, -3.96]}}, "landing_from_below": {"height_A": -3.06, "nearest_neighbours_A": {"S": [2.38, 2.38, 2.39], "Mo": [3.05]}, "guest_hirshfeld_moment_muB": 0.0, "guest_bader_charge_e": 0.91, "largest_move_of_a_sheet_atom_A": 0.04, "cell_moment_muB": {"r²SCAN+rVV10": 1.0, "HSE06+rVV10": 1.0, "rev-vdW-DF2": 1.0, "RPBE": 1.0}, "about_the_moments": "On the finer k-mesh r²SCAN+rVV10 gives the cell 0.56 μB, so these moments, and the splitting of any levels, come partly from the coarser one.", "highest_filled_and_lowest_empty_level_from_the_upper_vacuum_eV": {"r²SCAN+rVV10": [-4.58, -4.49], "HSE06+rVV10": [-4.72, -4.38]}}, "top_of_the_path": {"height_A": -0.19, "nearest_neighbours_A": {"O": [2.04], "Mo": [2.12, 2.12, 2.19], "S": [2.28, 2.28, 2.31, 2.47, 2.47]}, "guest_hirshfeld_moment_muB": 0.03, "guest_bader_charge_e": 0.8, "largest_move_of_a_sheet_atom_A": 0.36, "cell_moment_muB": {"r²SCAN+rVV10": 1.0, "HSE06+rVV10": 3.0, "rev-vdW-DF2": 1.0, "RPBE": 1.0}, "highest_filled_and_lowest_empty_level_from_the_upper_vacuum_eV": {"r²SCAN+rVV10": [-5.99, -4.96], "HSE06+rVV10": [-6.45, -4.82]}, "energy_of_bending_the_sheet_alone_eV": 3.08}, "path": {"about": "From above to below, in r²SCAN+rVV10, without the finer mesh. Energies count from the landing from above, and the images' include the smearing's entropy.", "steps": [{"minimum_eV": 0.0, "height_A": 2.66, "nearest_neighbours_A": {"O": [1.85], "Mo": [2.81]}}, {"hop": "not climbed, as it looked far lower than the highest"}, {"minimum_eV": 0.02, "height_A": 2.64, "nearest_neighbours_A": {"O": [1.83]}}, {"hop": "climbed", "top_eV": 5.08, "images_height_A": [2.64, 1.85, 0.86, -0.19, -1.14, -2.15, -2.99, -3.27, -3.06], "images_eV": [0.02, 1.12, 3.93, 5.08, 3.91, 1.5, 0.56, 0.64, 0.42], "images_cell_moment_muB": [1.0, 1.0, 1.0, 1.0, 1.0, 1.0, 1.0, 1.0, 1.0], "its_dips_relaxed": [{"minimum_eV": 0.54, "height_A": -3.12, "nearest_neighbours_A": {"S": [2.41, 2.41, 2.42]}}]}, {"minimum_eV": 0.42, "height_A": -3.06, "nearest_neighbours_A": {"S": [2.38, 2.38, 2.39], "Mo": [3.05]}}], "crosses_this_far_from_the_axis_A": 1.8}, "structures": {"about": "Cartesian positions in Å, from r²SCAN+rVV10, of the guest and of 24 of the sheet's atoms about its way.", "cell": [[14.276, 8.242, 0.0], [-14.276, 8.242, 0.0], [0.0, 0.0, 17.0]], "empty": ["Mo 3.16 -1.82 -0.02", "Mo 1.52 0.88 -0.08", "S 3.10 0.01 1.53", "S 3.17 0.01 -1.58", "Mo -1.52 0.88 -0.08", "O 0.00 0.00 1.00", "S 0.00 0.00 -1.73", "Mo -3.17 3.65 0.00", "S -1.55 2.68 1.53", "S -1.60 2.74 -1.58", "Mo 0.00 3.64 -0.02", "S 1.55 2.68 1.53", "S 1.60 2.74 -1.58", "S 0.00 5.46 1.56", "S 0.00 5.50 -1.55", "Mo 3.17 3.65 0.00", "Mo -3.16 -1.82 -0.02", "S -1.54 -2.68 1.53", "S -1.57 -2.75 -1.58", "Mo 0.00 -1.75 -0.08", "S 1.54 -2.68 1.53", "S 1.57 -2.75 -1.58", "S -3.10 0.01 1.53", "S -3.17 0.01 -1.58"], "landing_from_above": ["Li 0.85 0.50 2.60", "Mo 3.15 -1.84 -0.03", "Mo 1.53 0.89 -0.10", "S 3.10 -0.01 1.52", "S 3.19 0.00 -1.58", "Mo -1.54 0.89 -0.07", "O 0.01 0.00 1.03", "S -0.01 0.00 -1.72", "Mo -3.17 3.65 0.01", "S -1.56 2.69 1.53", "S -1.60 2.74 -1.58", "Mo -0.01 3.65 -0.03", "S 1.55 2.69 1.52", "S 1.60 2.76 -1.58", "S -0.01 5.47 1.55", "S 0.00 5.50 -1.56", "Mo 3.18 3.65 0.01", "Mo -3.16 -1.82 -0.02", "S -1.55 -2.69 1.52", "S -1.58 -2.76 -1.58", "Mo 0.00 -1.77 -0.08", "S 1.55 -2.69 1.53", "S 1.57 -2.76 -1.58", "S -3.10 0.01 1.52", "S -3.18 0.01 -1.58"], "landing_from_below": ["Li 1.66 0.96 -3.13", "Mo 3.15 -1.84 -0.03", "Mo 1.51 0.87 -0.09", "S 3.10 0.01 1.50", "S 3.20 0.00 -1.58", "Mo -1.54 0.89 -0.09", "O -0.01 -0.01 0.96", "S -0.03 -0.02 -1.75", "Mo -3.17 3.65 0.00", "S -1.56 2.68 1.52", "S -1.61 2.75 -1.59", "Mo -0.02 3.65 -0.03", "S 1.56 2.68 1.50", "S 1.60 2.77 -1.58", "S 0.00 5.46 1.55", "S -0.01 5.51 -1.55", "Mo 3.19 3.66 0.00", "Mo -3.15 -1.82 -0.02", "S -1.54 -2.69 1.52", "S -1.58 -2.77 -1.58", "Mo 0.00 -1.78 -0.09", "S 1.54 -2.69 1.52", "S 1.58 -2.77 -1.59", "S -3.10 0.01 1.52", "S -3.19 0.01 -1.58"], "top_of_the_path": ["Li 0.00 1.77 -0.26", "Mo 3.22 -1.86 -0.03", "Mo 1.83 0.70 -0.10", "S 3.25 -0.07 1.58", "S 3.35 -0.08 -1.67", "Mo -1.83 0.70 -0.10", "O 0.00 0.08 0.89", "S 0.00 0.00 -1.75", "Mo -3.19 3.65 0.00", "S -1.55 2.65 1.44", "S -1.61 2.74 -1.55", "Mo 0.00 3.95 -0.01", "S 1.55 2.65 1.44", "S 1.61 2.74 -1.55", "S 0.00 5.61 1.63", "S 0.00 5.66 -1.61", "Mo 3.19 3.65 0.00", "Mo -3.22 -1.86 -0.03", "S -1.55 -2.66 1.52", "S -1.58 -2.75 -1.58", "Mo 0.00 -1.74 -0.08", "S 1.55 -2.66 1.52", "S 1.58 -2.75 -1.58", "S -3.25 -0.07 1.58", "S -3.35 -0.08 -1.67"]}, "run_times": ["relaxation with r²SCAN+rVV10 in our DFT code (3 atoms): 6 s on 8 vCPUs (AMD EPYC).", "starting structures, relaxed by the learned potential PET-MAD-S 1.6 (81 atoms): 47 s on 4 vCPUs (AMD EPYC).", "r²SCAN+rVV10 relaxations in our DFT code, with searches for lower electronic states, 13 runs (81 to 82 atoms): 110 to 1,678 s each on 16 vCPUs (AMD EPYC, Intel Xeon).", "a search for resting places and paths, by the learned potential PET-MAD-S 1.6 (82 atoms): 1,645 s on 8 vCPUs (AMD EPYC).", "r²SCAN+rVV10 climbing elastic band in our DFT code, with a search for lower electronic states at its top (82 atoms): 1,491 s on 16 vCPUs (AMD EPYC).", "single points in our DFT code, with searches for lower electronic states, by r²SCAN+rVV10, rev-vdW-DF2, RPBE, 6 runs (1 to 82 atoms): 74 to 3,449 s each on 16 vCPUs (AMD EPYC, Intel Xeon, Intel Xeon 6975P-C).", "HSE06+rVV10 single point in our DFT code, started from r²SCAN+rVV10's, with searches for lower electronic states, 5 runs (1 to 82 atoms): 17 to 67 s each on one H200.", "single points in our DFT code, with searches for lower electronic states, by r²SCAN+rVV10 (81 atoms): 372 s on 16 vCPUs (Intel Xeon).", "r²SCAN+rVV10 relaxation of the solid metal in our DFT code (1 atoms): 17 s on 8 vCPUs (AMD EPYC)."]}